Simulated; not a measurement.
{"formula": "CaP3", "space_group": "C2/m", "property": "electronic permittivity and Born charges", "method": {"name": "HSE06 perturbation theory, with the ions held, on the structure from r²SCAN", "program": "dft", "known_error": "In our tests of HSE06 on 19 crystals without moments, the electronic permittivity was typically 2% from the measured one, and at worst 35% too low."}, "notes": ["HSE06, or a U, can also open a gap in a crystal that is really a metal, and an insulator's response then doesn't apply to it.", "The indices and the reflectance, at normal incidence, hold well below the gap and above the vibrations, and the polarisability is by Clausius and Mossotti's relation. A single permittivity is a mean over directions, and the single index and the reflectance follow from the mean electronic permittivity. The principal indices are listed lowest first, and the birefringence is their spread.", "Tensors have x along a and y in the plane of a and b, and a Born tensor is that of the atom at its site's listed position, with a row for each direction of the field. An element's sites are numbered in the structure's order.", "The structure's stability wasn't tested in HSE06."], "caution": "Some of these results are doubtful; see the notes after them.", "values": {"electronic_permittivity": 12.6, "refractive_index": 3.54, "principal_refractive_indices": [3.127, 3.176, 4.221], "birefringence": 1.095, "reflectance_below_the_gap": 0.313, "electronic_polarisability_Å3_per_formula_unit": 15.4, "electronic_permittivity_tensor": [[9.81, 0, -0.09], [0, 17.8, 0], [-0.09, 0, 10.1]], "born_charges_e": [{"site": "Ca", "mean": 2.42, "tensor": [[2.42, 0, -0.36], [0, 2.48, 0], [-0.12, 0, 2.36]]}, {"site": "P1", "mean": 0.43, "tensor": [[0.08, 0, -0.42], [0, 1.56, 0], [-0.36, 0, -0.35]]}, {"site": "P2", "mean": -1.43, "tensor": [[-1.25, -0.26, 0.39], [0.61, -2.02, 0.31], [0.24, -0.2, -1.01]]}]}, "structure": {"cell": {"a": 8.655, "b": 7.243, "c": 5.62, "beta": 112.94}, "sites": [["Ca", "4i", 0.1629, 0, 0.3602], ["P", "4i", 0.4961, 0, 0.1977], ["P", "8j", 0.1413, 0.2452, 0.8107]], "relaxed_in": "r²SCAN", "starting_structure": "a guess, made by putting other elements into another crystal's structure, and relaxing or resizing it with learned potentials"}, "ground_state": {"method": "r²SCAN", "program": "dft", "energy_above_hull_meV_per_atom": 0, "magnetic_order": "none"}, "notes_on_the_results": {"notes": ["The DFT code puts the error of ε∞ from its k-points at 0.33, or 2.6% of its mean, which is within the 5% that we allow.", "The crystal has no gap in r²SCAN, and a separate run found one of 0.08 eV in HSE06.", "Where the gap without exact exchange is narrow or closed, as it is here, HSE06's electronic permittivity can be far off.", "The remaining notes are on the crystal's structure and ground state.", "The ground state's bands, in r²SCAN, touch or overlap only slightly, and that functional can close a real gap."]}, "run_times": {"this_property": ["HSE06 single point (8 atoms, 48 k-points): 11 s on 16 vCPUs (Intel Xeon).", "HSE06 DFPT permittivity and Born charges with their ground state (8 atoms, 48 k-points, 1,568-point non-uniform k-mesh for the field's response in a reduced basis, 3×3×3 k-mesh for the exact exchange in that response): 15 min on 32 vCPUs (Intel Xeon).", "Together these used 8.3 vCPU-hours."]}}